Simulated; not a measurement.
{"formula": "La5Si3O", "space_group": "I4/mcm", "property": "surface energy and work function", "of": {"face": "(1 0 1)", "terminations": ["La, with SiO at 0.44 Å beneath it as cut", "Si, with La at 0.72 Å beneath it as cut"]}, "method": {"name": "r²SCAN on a slab", "program": "dft", "known_error": "In our r²SCAN tests on four faces of Fe and Ni, work functions were 0.25 to 1.0 eV too low, and Fe's mean surface energy matched measurement; other magnets' are untested."}, "notes": ["The slab was started in the crystal's magnetic order, and no other was tried at the face.", "The surface stress is rough: in our test on one face of a metal, it went from 0.8 to 1.9 N/m with the mesh and the thickness.", "The cut breaks 18.0 La–Si (3.13 to 3.57 Å), 12.0 La–La (3.53 to 3.95 Å) and 1.5 La–O (2.38 Å) bonds per nm², for the two new faces together.", "The slab's two sides differ, so its energy and stress are their means, and any pair of numbers is in the order of the terminations.", "The slab is bare and stoichiometric. A learned potential (PET-OMat) chose its cut and starting positions, from which r²SCAN relaxed it, with its middle held. A reconstruction may have been missed, and no other thickness was tried."], "caution": "The crystal's structure or ground state is in some doubt; see the notes after the results.", "values": {"mean_surface_energy_J_per_m2": 0.93, "work_function_eV": [2.37, 3.02], "mean_tensile_surface_stress_averaged_over_directions_N_per_m": 0.7, "outer_atoms_move_out_from_slab_middle_A": [{"La": -0.05}, {"Si": -0.28}]}, "structure": {"cell": {"a": 8.116, "c": 14.296}, "sites": [["La", "4c", 0, 0, 0], ["La", "16l", 0.1638, 0.6638, 0.1478], ["Si", "4a", 0, 0, 0.25], ["Si", "8h", 0.3824, 0.8824, 0], ["O", "4b", 0, 0.5, 0.25]], "relaxed_in": "r²SCAN", "starting_structure": "a calculated one from the Alexandria database", "slab": {"atoms": 36, "thickness_A": 14.1, "surface_cell": {"a": 8.12, "b": 9.17, "gamma": 116.3}}}, "ground_state": {"method": "r²SCAN", "program": "dft", "energy_above_hull_meV_per_atom": 18, "magnetic_order": "ferromagnetic"}, "notes_on_the_results": {"notes": ["Another cut of this face gives 0.95 J/m², as the mean of its two sides.", "Another cut of this face gives 0.96 J/m².", "The remaining notes are on the crystal's structure and ground state.", "DFT often gives a metal weak moments that the real one lacks, so this one's may not be real."]}, "run_times": {"this_property": ["The learned potential PET-OMat, first guess at the structure, which DFT may not use (18 atoms): 10 s on 4 vCPUs (AMD EPYC).", "The learned potential PET-OMat, screening and relaxations of candidate slabs, 3 runs (at most 96 atoms): from 2.2 min (1 face) to 5.8 min (12 faces) on 16 vCPUs, summing to 10 min.", "r²SCAN relaxation in a fixed cell, 6 runs (spin-polarised, cell with vacuum): from 1.9 min (54 atoms, 15 k-points, 5 steps) to 15 min (72 atoms, 12 k-points, 9 steps) on 16 vCPUs (AMD EPYC), summing to 40 min.", "r²SCAN single point, 9 runs (spin-polarised): from 2.7 min (18 atoms, 448 k-points) to 13 min (72 atoms, 24 k-points, cell with vacuum) on 16 vCPUs (AMD EPYC), summing to 50 min.", "Together these used 27 vCPU-hours.", "These runs were for 5 cuts of its faces together."]}}